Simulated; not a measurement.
{"formula": "Cu5Au6As", "space_group": "Immm", "property": "electric field gradients and quadrupole couplings", "method": {"name": "r²SCAN", "program": "dft", "known_error": "These runs use's own PAW data, which differ from the ground state's."}, "notes": ["The gradients are for atoms at rest. Vzz is the tensor's principal value of largest size. A coupling is the size of eQVzz/h, for the isotope's tabulated quadrupole moment Q (Stone, IAEA, INDC(NDS)-0833, 2021). A site's number counts its element's sites in the structure's order.", "Spin–orbit coupling is left out, which can move the gradients at and beside Au. In our tests it moved some heavy elements' by next to nothing, and Bi's in Bi₂Se₃ by over half."], "caution": "Some of these results are doubtful; see the notes after them.", "values": {"sites": {"Cu1": {"Vzz_1e21_V_per_m2": -0.98, "asymmetry": 0.43, "isotope": "63Cu", "quadrupole_coupling_size_MHz": 5.23, "highest_NQR_line_MHz": 2.69}, "Cu2": {"Vzz_1e21_V_per_m2": -1.15, "asymmetry": 0.85, "isotope": "63Cu", "quadrupole_coupling_size_MHz": 6.12, "highest_NQR_line_MHz": 3.41}, "Cu3": {"Vzz_1e21_V_per_m2": 0.48, "asymmetry": 0.86, "isotope": "63Cu", "quadrupole_coupling_size_MHz": 2.58, "highest_NQR_line_MHz": 1.44}, "Au1": {"Vzz_1e21_V_per_m2": -4.94, "asymmetry": 0.67, "Vzz_axis": "along c", "isotope": "197Au", "quadrupole_coupling_size_MHz": 65.4, "highest_NQR_line_MHz": 35.0}, "Au2": {"Vzz_1e21_V_per_m2": 7.42, "asymmetry": 0.27, "Vzz_axis": "at 51° to its shortest bond (to Cu)", "isotope": "197Au", "quadrupole_coupling_size_MHz": 98.2, "highest_NQR_line_MHz": 49.7}, "As": {"Vzz_1e21_V_per_m2": 5.83, "asymmetry": 0.19, "isotope": "75As", "quadrupole_coupling_size_MHz": 43.9, "highest_NQR_line_MHz": 22.1}}}, "structure": {"cell": {"a": 4.119, "b": 7.221, "c": 12.25}, "sites": [["Cu", "2a", 0, 0, 0], ["Cu", "4i", 0, 0, 0.3394], ["Cu", "4j", 0.5, 0, 0.1748], ["Au", "4h", 0, 0.2748, 0.5], ["Au", "8l", 0, 0.2361, 0.1704], ["As", "2d", 0.5, 0, 0.5]], "relaxed_in": "r²SCAN", "starting_structure": "a calculated one from the Alexandria database"}, "ground_state": {"method": "r²SCAN", "program": "dft", "energy_above_hull_meV_per_atom": 79, "magnetic_order": "none"}, "notes_on_the_results": {"notes": ["At Au1, a coarser mesh of k-points changes the gradient by 7%.", "By Löwdin's projections in the DFT code, Au1's d orbitals hold 9.74 electrons, and dxy + dx²−y² − (dxz + dyz)/2 − dz² is −0.02, with z along the axis of Vzz; Au2's d orbitals hold 9.75 electrons, and dxy + dx²−y² − (dxz + dyz)/2 − dz² is 0.00, with z along the axis of Vzz. These counts move charge from anions to cations, so they compare only between sites with like neighbours, and to about 0.03 electron. A positive imbalance makes Vzz more positive, but uneven p orbitals, which aren't counted, often outweigh it.", "The gradient at Au1 and Au2 is less sure than the known error says. Those of linear gold(I) were 11 to 38% too small, and those of square-planar gold(III) up to 1.9 mm/s off, most of all where the measured one is near zero.", "At Cu1, Cu2, Cu3 and As, a coarser mesh of k-points may change the gradient by up to a quarter, or by 0.04 × 10²¹ V/m² where it is small.", "Where the asymmetry is near 1, Vzz's sign and axis say little."]}, "run_times": {"this_property": ["r²SCAN single point with electric field gradients (12 atoms, 1,080 k-points): 85 s on 4 vCPUs (Intel Xeon).", "r²SCAN single point with electric field gradients on a coarser k-mesh as a check (12 atoms, 480 k-points): 54 s on 4 vCPUs (Intel Xeon).", "r²SCAN single point (12 atoms, 480 k-points): 1.9 min on 4 vCPUs (Intel Xeon).", "Together these used 17 vCPU-minutes."]}}